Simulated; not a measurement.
{"formula": "EuFe4Sb12", "space_group": "Im-3", "property": "Raman spectrum", "method": {"name": "harmonic modes at Γ, from force constants by displacements in r²SCAN", "program": "The DFT code, with our own scripts for the modes and their symmetries", "known_error": "In our tests on 8 metals, half of 23 measured Raman lines were met within 2.1%, but three were 13 to 15% off."}, "notes": ["The lines' areas aren't calculated.", "The magnetic order has less symmetry than the atoms, and the modes are averaged over its domains, so any splitting that it causes is left out.", "Scattering by magnons is left out.", "The k-points can move a metal's low modes far: in our tests a denser mesh raised one by half in one metal, and made a large imaginary one real in another.", "The values leave out spin–orbit coupling.", "The remaining notes are on the crystal's structure and ground state.", "r²SCAN puts Eu's filled 4f levels too high, which narrows the gap of a compound of divalent Eu or closes it, and its volume can be 5% too small. r²SCAN puts the magnetic metals Cr, Fe and Co too low in energy beside many of their compounds, so one that has been made can seem unstable, most of all where that element is among its competing phases.", "r²SCAN can give a metal moments that are too large, or that the real one lacks, and can choose the wrong order."], "caution": "Some of these results are doubtful; see the notes after them.", "values": {"lines_allowed_by_symmetry": 8, "strongest_line_cm-1": null, "strongest_line_percent_of_area": null, "strongest_line_efficiency_1e-9_per_cm_per_sr": null, "total_efficiency_1e-9_per_cm_per_sr": null, "lines": [{"frequency_cm-1": 91, "symmetry": "Tg", "kinetic_energy_and_motion": "Sb 100%"}, {"frequency_cm-1": 97, "symmetry": "Tg", "kinetic_energy_and_motion": "Sb 100%"}, {"frequency_cm-1": 123, "symmetry": "Eg", "kinetic_energy_and_motion": "Sb 100%"}, {"frequency_cm-1": 135, "symmetry": "Tg", "kinetic_energy_and_motion": "Sb 100%"}, {"frequency_cm-1": 143, "symmetry": "Tg", "kinetic_energy_and_motion": "Sb 100%"}, {"frequency_cm-1": 148, "symmetry": "Ag", "kinetic_energy_and_motion": "Sb 100%"}, {"frequency_cm-1": 153, "symmetry": "Ag", "kinetic_energy_and_motion": "Sb 100%"}, {"frequency_cm-1": 160, "symmetry": "Eg", "kinetic_energy_and_motion": "Sb 100%"}], "optical_modes_by_where_symmetry_allows_them": {"Raman": "2Ag + 2Eg + 4Tg", "infrared": "8Tu", "neither Raman nor infrared": "2Au + 2Eu"}}, "structure": {"cell": {"a": 9.2}, "sites": [["Eu", "2a", 0, 0, 0], ["Fe", "8c", 0.25, 0.25, 0.25], ["Sb", "24g", 0, 0.1604, 0.3368]], "relaxed_in": "r²SCAN", "starting_structure": "a calculated one from the Open Quantum Materials Database"}, "ground_state": {"method": "r²SCAN", "program": "dft", "energy_above_hull_meV_per_atom": 40, "magnetic_order": "antiferromagnetic", "kind_of_order_is_decided_in_this_method": false}, "notes_on_the_results": {"notes": ["In r²SCAN the crystal has no gap, so any laser would be in resonance.", "A separate calculation of its harmonic spectrum, by frozen waves, found no imaginary mode at its own wavevectors.", "The remaining notes are on the crystal's structure and ground state.", "The magnetic order is undecided, since the lowest states are too close to rank with confidence."]}, "run_times": {"this_property": ["r²SCAN finite-difference Γ-point phonons with their ground state (34 atoms, 128 k-points, spin-polarised): 6.5 h on 16 vCPUs (Intel Xeon)."]}}